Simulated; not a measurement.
{"formula": "BaV2Cl6", "space_group": "P-31m", "property": "orbital make-up of the electronic states", "method": {"name": "r²SCAN+U+rVV10 (U = 1 eV on V), with Löwdin's projections of the states", "program": "our DFT code", "known_error": "In our tests on eleven compounds of Cr to Ni, VASP's U, which acts on other orbitals than our DFT code's, gave the d states 1 to 9 points more of the valence edge, in one made the lowest empty state another band's, and moved the d states' centre up by up to 0.4 eV and the anion's p down by up to 0.6 in the five where those were compared, while another choice of orbitals often changes a share by 10 to 60% of itself."}, "notes": ["Our DFT code projects the states on free atoms' orbitals, made orthogonal by Löwdin's method, and our own script averages over energy, so counts and shares are approximate.", "A shell's centre is the mean energy of the middle 80% of its filled states, over all its element's atoms, and its marks are the means around their 10% and 90% points. Its count includes its share of the bonds, so a formally empty shell has one too.", "Energies are from the valence-band top, and states are counted down to −17 eV. A shell may have gaps between its marks, so its centre is a mean and needn't be a level. Weight in a distant band can pull a mark far out, and the centre too.", "The U lowers the filled states of the shell that it acts on and raises the empty ones, so these figures depend on its size.", "The shares of the highest filled and the lowest empty state are means over any states that are degenerate with them. Those within 0.3 eV can differ, since a flatter band nearby can outweigh that state.", "The rest of the states lies in shells that aren't named, such as most elements' outer s, or in no orbital, as between the atoms. Most metals' empty p shells aren't projected on, so their neighbours' counts and shares take in part of that weight.", "The empty d shell of Ba is projected on for the shares, and not for the counts.", "The d shell of Ba is wide enough to take in part of the neighbours' states, so its weight in the filled states can be too high.", "These states are calculated without spin–orbit coupling, which would split Ba 5p.", "The remaining notes are on the crystal's structure and ground state.", "In our tests on five chlorides and bromides, the gap in r²SCAN with a U was up to 1.5 eV too narrow.", "r²SCAN+U+rVV10 can choose the wrong magnetic order, or give one to a crystal that really has none."], "caution": "The crystal's structure or ground state is in some doubt; see the notes after the results.", "values": {"filled_shells": {"Ba 5p": {"electrons_per_atom": 6.0, "centre_eV": -12.89, "lower_mark_eV": -13.3, "upper_mark_eV": -12.8}, "V 3d": {"electrons_per_atom": 3.6, "centre_eV": -0.96, "lower_mark_eV": -4.4, "upper_mark_eV": 0.0}, "Cl 3p": {"electrons_per_atom": 5.6, "centre_eV": -3.77, "lower_mark_eV": -5.0, "upper_mark_eV": -2.8}}, "shares_within_0.3_eV_of_the_valence_band_top_percent": {"V 3d": 87, "Cl 3p": 11, "Ba 5d": 1, "the rest": 1}, "shares_within_0.3_eV_of_the_conduction_band_bottom_percent": {"V 3d": 72, "Ba 5d": 12, "Cl 3p": 9, "the rest": 7}, "shares_of_the_highest_filled_state_percent": {"V 3d": 80, "Cl 3p": 19, "the rest": 1}, "shares_of_the_lowest_empty_state_percent": {"V 3d": 72, "Ba 5d": 13, "Cl 3p": 5, "the rest": 10}, "other_spins_edge_below_the_valence_band_top_eV": 2.58, "other_spins_edge_above_the_conduction_band_bottom_eV": 0.55, "top_and_bottom_have_opposite_spins": false}, "structure": {"cell": {"a": 6.496, "c": 6.604}, "sites": [["Ba", "1a", 0, 0, 0], ["V", "2d", "1/3", "2/3", 0.5], ["Cl", "6k", 0.37, 0, 0.2854]], "relaxed_in": "r²SCAN+U+rVV10 (U = 1 eV on V)", "starting_structure": "a calculated one from the Alexandria database"}, "ground_state": {"method": "r²SCAN+U+rVV10", "program": "our DFT code", "energy_above_hull_meV_per_atom": 55, "magnetic_order": "ferromagnetic", "kind_of_order_is_decided_in_this_method": false}, "notes_on_the_results": {"notes": ["The highest energy at which Ba 5p holds most of the states is −12.77 eV, and the next band begins 7.20 eV above that.", "The remaining notes are on the crystal's structure and ground state.", "The magnetic order is undecided, since the lowest states are too close to rank with confidence.", "The gap depends on the order: in r²SCAN+U+rVV10 and on the same k-points, another state, with opposed spins and no net moment, has a gap that is 0.14 eV wider."]}, "run_times": {"this_property": ["Our DFT code, r²SCAN+U+rVV10 single point with density of states, 2 runs (9 atoms, 100 k-points, 900-point k-mesh for the density of states, spin-polarised): 36 to 51 s each on 16 vCPUs (Intel Xeon).", "Of these, the runs added for the analysis of the shells (methods run: r²SCAN+U+rVV10) used 14 vCPU-minutes.", "Of these, the runs added for the analysis of the band edges (methods run: r²SCAN+U+rVV10) used 9.6 vCPU-minutes.", "A calculation may also rest on runs that weren't added for it."]}}